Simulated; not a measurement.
{"formula": "C13H12O2S2", "space_group": "P-1", "property": "effective masses", "method": {"name": "r²SCAN+rVV10 without spin–orbit coupling or phonons, as the bare bands' conductivity masses, averaged over each edge's carriers at 300 K", "program": "The DFT code and BoltzTraP2 26.3.1"}, "notes": ["A carrier's mass is the harmonic mean over directions.", "The distance to the next band is the least at one k-point, among the states within 0.1 eV of the edge.", "Coordinates of k are in the reciprocal axes of the conventional cell.", "The remaining notes are on the crystal's structure and ground state.", "In a crystal of molecules, the gap in r²SCAN+rVV10 was typically 35 to 45% narrower than by G₀W₀ in our tests."], "values": {"electron_mass_mₑ": 7.6, "electron_masses_by_direction_mₑ": {"at 12° from [011]": 4.0, "at 13° from [110]": 10, "at 13° from [1−11]": 21}, "electron_density_of_states_mass_mₑ": 10, "effective_density_of_conduction_states_at_300_K_per_cm3": 7.9e+20, "conduction_bottom_at": "near k = (−0.35, 0.31, 0.21)", "distance_to_the_next_conduction_band_eV": 0.01, "hole_mass_mₑ": 4.3, "hole_masses_by_direction_mₑ": {"at 9° from [10−1]": 2.2, "at 11° from [101]": 5.4, "at 9° from the normal to the ac plane": 20}, "hole_density_of_states_mass_mₑ": 5.1, "effective_density_of_valence_states_at_300_K_per_cm3": 2.9e+20, "valence_top_at": "zone-boundary point k = (0.5, 0.5, −0.5)", "distance_to_the_next_valence_band_eV": 0.16}, "structure": {"cell": {"a": 8.16, "b": 8.586, "c": 9.013, "alpha": 109.16, "beta": 100.72, "gamma": 91.17}, "sites": [["C", "2i", 0.0032, 0.1764, 0.4497], ["C", "2i", 0.0219, 0.8059, 0.8578], ["C", "2i", 0.1272, 0.1573, 0.2221], ["C", "2i", 0.1399, 0.1484, 0.3754], ["C", "2i", 0.1449, 0.787, 0.6318], ["C", "2i", 0.1598, 0.7784, 0.7849], ["C", "2i", 0.2534, 0.5542, 0.3909], ["C", "2i", 0.2925, 0.2137, 0.8355], ["C", "2i", 0.299, 0.3637, 0.8071], ["C", "2i", 0.4084, 0.6518, 0.1907], ["C", "2i", 0.4123, 0.8015, 0.1634], ["C", "2i", 0.4366, 0.1317, 0.8503], ["C", "2i", 0.4491, 0.4329, 0.7953], ["H", "2i", 0.011, 0.1712, 0.5695], ["H", "2i", 0.0308, 0.7958, 0.9758], ["H", "2i", 0.1392, 0.5029, 0.4105], ["H", "2i", 0.1859, 0.4266, 0.7967], ["H", "2i", 0.1745, 0.1622, 0.8458], ["H", "2i", 0.2357, 0.1391, 0.1667], ["H", "2i", 0.257, 0.1212, 0.4375], ["H", "2i", 0.2777, 0.7513, 0.8456], ["H", "2i", 0.2987, 0.8638, 0.1542], ["H", "2i", 0.3551, 0.4751, 0.4029], ["H", "2i", 0.4324, 0.0145, 0.871], ["H", "2i", 0.4555, 0.5508, 0.7755], ["O", "2i", 0.0846, 0.6805, 0.182], ["O", "2i", 0.4685, 0.7363, 0.6559], ["S", "2i", 0.2095, 0.5564, 0.1869], ["S", "2i", 0.324, 0.7615, 0.5391]], "relaxed_in": "r²SCAN+rVV10", "starting_structure": "a measured one from the Crystallography Open Database"}, "ground_state": {"method": "r²SCAN+rVV10", "program": "dft", "energy_above_hull_meV_per_atom": 237, "magnetic_order": "none"}, "notes_on_the_results": {"notes": ["The remaining notes are on the crystal's structure and ground state.", "Its volume ends 7% smaller than in the measured structure from which it began. The calculation leaves out thermal and zero-point expansion."], "on_the_method": {"known_error": "We have no test on crystals of molecules or on bands as narrow as its electrons' and holes', whose masses depend strongly on the functional, and whose real carriers often hop as small polarons."}}, "run_times": {"this_property": ["r²SCAN+rVV10 single point with band energies, 6 runs (58 atoms, 18 k-points): from 11 s (bands at 1 k-point) to 63 s (bands at 320 k-points) on 16 vCPUs, summing to 3.8 min.", "BoltzTraP2, band interpolation and Boltzmann transport (58 atoms, 7 bands, 563 irreducible k-points): 4 s on 4 vCPUs (AMD EPYC).", "Together these used 61 vCPU-minutes."]}}